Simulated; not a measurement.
{"formula": "Hg(NO3)(OH)", "space_group": "P2_1/c", "property": "doping limits", "method": {"name": "r²SCAN+rVV10 supercells of the charged native defects, at one k-point, corrected for their size, and set against HSE06's band edges", "program": "VASP 6.6.1, with our DFT code for the band edges and the permittivity, and pydefect 0.10.1 for the correction", "known_error": "Where two crystals' limits differed by 0.75 eV or more, the one with the lower value had reached the higher measured carrier density in 26 of 26 p-type pairs, mostly against three oxides, and 36 of 47 n-type ones, and in wide gaps the limits can be too hopeful by 0.7 eV or more."}, "notes": ["A limit is the Fermi level at which the first of these native defects costs nothing, and says nothing of whether a dopant dissolves or is shallow.", "The remaining notes are on the crystal's structure and ground state.", "The gap in r²SCAN+rVV10 is typically 20 to 30% too narrow, by our tests."], "caution": "Some of these results are doubtful; see the notes after them.", "values": {"host_band_gap_eV": 3.78, "p_type_limit_above_valence_band_eV": null, "n_type_limit_below_conduction_band_eV": 0.87, "growth_for_these_limits": "the one that needs the least gas", "are_only_lower_bounds": true}, "structure": {"cell": {"a": 6.517, "b": 7.163, "c": 7.621, "beta": 114.42}, "sites": [["Hg", "4e", 0.004, 0.1311, 0.2725], ["N", "4e", 0.4135, 0.159, 0.0811], ["H", "4e", 0.2754, 0.6358, 0.9502], ["O", "4e", 0.1095, 0.6305, 0.9024], ["O", "4e", 0.213, 0.1049, 0.0384], ["O", "4e", 0.4266, 0.5722, 0.2977], ["O", "4e", 0.4434, 0.2005, 0.4961]], "relaxed_in": "r²SCAN+rVV10", "starting_structure": "a calculated one from the Materials Project"}, "ground_state": {"method": "r²SCAN+rVV10", "program": "our DFT code", "energy_above_hull_meV_per_atom": 0, "magnetic_order": "none"}, "notes_on_the_results": {"notes": ["The limits are from vacancies of Hg, N, H and O; the vacancies of whole NO₃ and OH ions; interstitial Hg, N, H and O; the antisites O on Hg, O on H, O on N, Hg on O, H on O, N on O, N on H, H on Hg and H on N. Of the sites of O, only three were calculated. Net charges are in brackets, with any spin. With its electrons paired, each is taken at its usual charges, or, if it has none, at growing charges of both signs, up to one that is too great for it, and beyond 4 only as far as its ions' full charges lead. Unpaired electrons are tried where one of those states has a level for them. A listed state needn't be the defect's stable one anywhere in the gap, and at a high charge may include carriers that the host traps beside it. No molecular ion was calculated as an interstitial. The supercell has 84 atoms, and its images lie 9.7 Å apart. There, at one mean-value k-point, away from Γ, VASP relaxed 126 defect structures with PBEsol, and then, with r²SCAN+rVV10, each defect's best at each charge that it held. A relaxation stops, often at its first step in the second functional, once it is predicted to gain under 4 meV more in the first or 8 meV in the second, and that gain is counted. One that runs out of steps may have up to 50 meV left. The size correction (after Kumagai and Oba) uses a static permittivity of 6.5 to 9.4 by axis.", "Aligned by the mean electrostatic potential, HSE06's valence-band top lies 0.87 eV below r²SCAN+rVV10's, and its conduction-band bottom 0.54 eV above r²SCAN+rVV10's, whose gap is 2.37 eV with the supercell's settings. These values leave out spin–orbit coupling, which narrows the ground state's gap by 0.03 eV. The chemical potentials are bounded by the crystal's competing phases, calculated in our DFT code with r²SCAN+rVV10 at 0 K, and by H₂, N₂ and O₂ at 1000 K and 1 bar, with free energies from CODATA and the NIST-JANAF tables. Any lower form of its own formula is ignored.", "p-type limit: not settled, since the atoms didn't settle around interstitial Hg (2+) and one form of Hg on O (2+), which might pin first. The structures that did settle put it at 1.13 eV or more, counted from the valence-band top into the gap. With the Fermi level at that value, the NO₃ vacancy (+) costs nothing. This is with chemical potentials, counted from the elements at 0 K, of −0.74 eV for Hg, −1.03 eV for N, −1.52 eV for H and −0.16 eV for O, in equilibrium with N₂ gas at 1000 K and 1 bar, solid H₂O from the Materials Project and solid HgO from the Materials Project. By these energies the crystal can't form from H₂, N₂ and O₂ at 1000 K and 1 bar (−0.71 eV for H, −1.03 eV for N and −1.10 eV for O), so the growth that needs the least of those gases is taken, whether or not it is the best. For p-type doping it is usually the worst.", "In that growth, with the Fermi level at the valence-band top, the formation energies, in the order in which the donors would pin it, are −1.13 eV for the NO₃ vacancy (+), −1.02 eV for interstitial H (+), −1.09 eV for Hg on O (2+), −0.55 eV for the O vacancy (2+), −0.15 eV for the O vacancy (+, spin 1/2), −0.06 eV for H on O (+), 0.16 eV for N on H (2+), 0.94 eV for O on H (+), 0.99 eV for Hg on O (+, spin 1/2), 1.91 eV for N on H (+, spin 1/2), 3.94 eV for O on Hg (2+), 2.68 eV for O on Hg (+, spin 1/2), 3.16 eV for O on N (+) and 3.53 eV for N on O (+). Where a defect costs more at a greater charge, by these energies it never takes that charge with the Fermi level in the gap. For a lower form of the O vacancy (2+), the OH vacancy (+), interstitial N (3+), a lower form of O on N (+) and Hg on O (4+) there is only a rough estimate from PBEsol, by which each would pin the Fermi level later. Around the NO₃ vacancy (+), its nearest H (at first 2.55 Å away) moves about 0.3 Å outwards, its nearest N (at first 3.04 Å away) moves about 0.4 Å inwards, and its nearest Hg (at first 3.10 Å away) moves about 0.1 Å outwards, counted from where the ion's middle was.", "n-type limit: 0.87 eV, counted from the conduction-band bottom into the gap. With the Fermi level there, the H vacancy (−) costs nothing. This is in the same growth.", "In that growth, with the Fermi level at the conduction-band bottom, the formation energies, in the order in which the acceptors would pin it, are −0.87 eV for the H vacancy (−), −1.22 eV for the Hg vacancy (2−), −0.61 eV for H on Hg (−), −0.34 eV for interstitial O (2−), 1.51 eV for O on Hg (2−), 0.97 eV for interstitial O (−, spin 1/2), 0.98 eV for O on N (−), 1.30 eV for O on H (−), 1.63 eV for interstitial H (−), 1.81 eV for the Hg vacancy (−, spin 1/2), 2.31 eV for N on O (−) and 2.36 eV for Hg on O (−, spin 1/2). For the N vacancy (5−), O on Hg (−), O on Hg (3−), a lower form of O on H (−), O on H (3−), O on N (3−), O on N (5−), O on N (7−), Hg on O (2−), Hg on O (4−) and H on N (4−) there is only a rough estimate from PBEsol, by which each would pin the Fermi level later. Around the H vacancy (−), its nearest O (at first 0.99 Å away) moves about 0.2 Å outwards.", "HSE06 often falls short in a gap this wide. DD-RSH-CAM, a hybrid whose exact exchange follows the crystal's screening in r²SCAN, puts the band edges 5.9 eV apart, by our DFT code and without spin–orbit coupling. In oxides that is often 0.5 eV or more too wide. With its edges in place of HSE06's, the same defects would give an n-type limit of 1.49 eV. In our tests on four oxides and nitrides, published n-type limits lay within about 0.2 eV of DD-RSH-CAM's, and three p-type ones between the two hybrids'.", "Interstitial N (5+), interstitial N (4+), O on Hg (4+), O on H (3+), O on H (2+), O on N (3+), O on N (2+), Hg on O (3+), N on O (3+), N on O (2+), N on H (4+) and N on H (3+) are left out, since each doesn't hold that charge here, and takes electrons from the valence band or from distant atoms. O on Hg (4−), N on O (3−) and N on O (2−) are left out, since each doesn't hold that charge here, and gives electrons to the conduction band or to distant atoms. O on Hg (3+) is left out, since it gave no energy, so a limit may in truth lie deeper in the gap. Whether a defect holds a charge was tested only in PBEsol or r²SCAN, so a state that is left out might be held with the Fermi level between r²SCAN's band edge and HSE06's. One of the runs for each of O on Hg (2+), Hg on O (4+) and N on O (3+) gave no usable energy, so a cheaper form may have been missed. A hole or an electron in a wide orbital that is made of a band's own states is taken to move with that band's edge from r²SCAN to HSE06. The formation energies above include that change, which is 1.75 eV for O on Hg (2+), 0.87 eV for O on Hg (+, spin 1/2) and 0.87 eV for the Hg vacancy (−, spin 1/2)."]}, "run_times": {"this_property": ["Our DFT code, r²SCAN single point (28 atoms, 36 k-points): 7 s on 4 vCPUs (AMD EPYC 9R45).", "Our DFT code, r²SCAN single point (28 atoms, 120 k-points): 10 s on 16 vCPUs (AMD EPYC).", "Our DFT code, r²SCAN single point with band energies, 2 runs (28 atoms, 36 k-points): 8 s (bands at 16 k-points) and 14 s (bands at 92 k-points) on 16 vCPUs (AMD EPYC).", "Our DFT code, HSE06 single point with band energies (28 atoms, 36 k-points, bands at 1 k-point): 3.2 min on 16 vCPUs (Intel Xeon).", "Our DFT code, r²SCAN single point with band energies (28 atoms, 60 k-points, bands at 4 k-points): 12 s on 16 vCPUs (Intel Xeon).", "Our DFT code, r²SCAN DFPT Γ-point phonons, permittivity and Born charges with their ground state (28 atoms, 48 k-points, further k-points of its own for the field's response): 1.9 min on 16 vCPUs (Intel Xeon).", "pydefect, finite-size charge corrections, 151 runs: 2 to 4 s each on 4 vCPUs, summing to 6.3 min.", "Our DFT code, r²SCAN DFPT permittivity and Born charges with their ground state (28 atoms, 48 k-points, further k-points of its own for the field's response): 75 s on 4 vCPUs (AMD EPYC 9R45).", "Our DFT code, RPA@r²SCAN dielectric matrix at one q-point with its ground state (28 atoms, 2 k-points, 1,351 empty bands, 150 eV screening cutoff): 27 s on 16 vCPUs (AMD EPYC).", "Our DFT code, DD-RSH-CAM single point (28 atoms, 36 k-points): 2.1 min on 16 vCPUs (AMD EPYC).", "Our DFT code, DD-RSH-CAM's screened stand-in single point with band energies (28 atoms, 36 k-points, bands at 1 k-point): 3.7 min on 16 vCPUs (Intel Xeon).", "Its runs, timed or not, include those on the perfect crystal, and any on an element, but not those behind its hull of competing phases."]}}